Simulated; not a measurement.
{"material": "amorphous Si₉₁Zr₉ oxynitride with 50% N", "nominal_atomic_percent": {"N": 30.77, "O": 30.77, "Si": 35.0, "Zr": 3.46}, "how_its_cells_were_made": "The learned potential PET-MAD-S 1.6 cooled 6 melts of about 101 atoms (starting temperature 3600 to 4100 K) at 79 to 91 K/ps, with its pressure corrected to DFT's, to 45% of their starting temperature, and then to 300 K in a few ps. VASP, in r²SCAN+rVV10 without spin, then relaxed each glass's atoms and volume at 0 K. Springs kept the hot anions from pairing. So fast a quench leaves more disorder than a real glass has, and the composition may really crystallise or unmix.", "cells": 6, "density": {"method": "The volume that VASP's r²SCAN+rVV10 gave after the learned potential's quench.", "known_error": "It was 4% from the measured density (root mean square) in 45 oxide glasses and dense films.", "g_per_cm3": 2.95}, "thermal_conductivity": {"method": "Calculated by the harmonic theory of Allen and Feldman, in r²SCAN+rVV10 without spin, by our plane-wave PAW DFT code. That relaxed each cell's atoms again at its volume, to 0.003 eV/Å, and found its force constants by perturbation theory, at 500 eV and Γ. They were interpolated to 4×4×4 wavevectors, with the long-ranged forces of the Born charges. A mode's diffusivity sums its couplings to the others by the heat flux, and we gave that sum's delta function a Gaussian's standard deviation of 1.6 to 1.7 meV, which is four spacings of the lower half of the modes. The modes have Bose–Einstein statistics, and the structure is frozen at every temperature. Anharmonicity, the long free paths of sound waves, any electrons' heat and a film's interfaces are left out.", "known_error": "It usually reads low, and it failed its check on films. For about 55 bulk oxide glasses at room temperature, it gave a median 0.8 of the measured value, and 0.65 to 1.1 for eight in ten. About a quarter of those were measured as diffusivities, which we multiplied by our own heat capacities. For 19 oxide and nitride films the median was 0.8 too, but that range was 0.5 to 1.6, and it predicted the changes between one laboratory's films no better than assuming none. In–Zn and In–Ga–Zn oxides read 0.45 to 0.75, and no oxide of Hf or Zr could be checked. Other temperatures are nearly unchecked, and the cold values can be much lower still, as Si₃N₄'s was at 100 K.", "numerical_tests": "In tests on three to fourteen oxide cells each, other k-points, a higher cutoff or HSE06 moved the value at 300 K by under 2%. Twice the atoms moved Al₂O₃'s by 2%, and SiO₂'s by −1 ± 8%. VASP's force constants, with our own sum, agreed within 3% in two cells.", "at_300_k_w_per_m_k": 1.01, "its_standard_error_over_the_cells": 0.02, "by_cell_at_300_k_w_per_m_k": {"1": 1.05, "2": 0.964, "3": 1.1, "4": 0.957, "5": 0.977, "6": 0.987}, "thermal_diffusivity_at_300_k_mm2_per_s": 0.522, "by_temperature_w_per_m_k": {"100 K": 0.415, "150 K": 0.629, "200 K": 0.79, "250 K": 0.913, "300 K": 1.01, "400 K": 1.14, "500 K": 1.22, "600 K": 1.27}}, "minimum_thermal_conductivity": {"method": "Cahill and Pohl's formula, for comparison, with the speeds of sound from Voigt's averages of VASP's r²SCAN+rVV10 elastic constants. For those a learned potential proposed how the ions follow a strain.", "known_error": "For about 75 oxides and nitrides, the value at 300 K was a median 1.0 times the measured one, and 0.7 to 1.6 for eight in ten. Such cells' Young's moduli average about a fifth under the measured ones, so the speeds are probably a tenth low.", "longitudinal_and_transverse_speeds_km_per_s": [7.74, 4.45], "at_300_k_w_per_m_k": 1.3, "at_high_temperature_w_per_m_k": 1.7}, "thermodynamics": {"method": "Our harmonic sums over the same r²SCAN+rVV10 modes of our DFT code, at constant volume.", "known_error": "They weren't checked against measurements. They leave out anharmonicity, expansion, the glass transition and the configurational entropy.", "heat_capacity_j_per_g_k": {"100 K": 0.194, "150 K": 0.333, "200 K": 0.457, "250 K": 0.564, "300 K": 0.654, "400 K": 0.789, "500 K": 0.879, "600 K": 0.94}, "vibrational_entropy_at_300_k_j_per_k_and_mole_of_atoms": 12.2, "zero_point_energy_mev_per_atom": 105.0}, "vibrations": {"method": "Our sums over the same harmonic r²SCAN+rVV10 modes and Allen–Feldman diffusivities of our DFT code, with the cells pooled. A participation ratio is 1 where all atoms share a mode's energy equally.", "known_error": "They weren't checked against measurements. In four cells of various glasses, VASP's wavenumbers agreed within about 5 cm⁻¹ (root mean square). So small a cell describes the lowest band poorly, and overstates a localised mode's participation ratio.", "columns": ["per cent of the modes", "their mean diffusivity in mm²/s", "per cent of the conductivity at 300 K", "their mean participation ratio at Γ", "per cent of the infrared intensity at Γ, by the Born charges of every cell"], "by_wavenumber_per_cm": {"0 to 100": [2.7, 1.218, 10.7, 0.25, 0.1], "100 to 200": [10.2, 0.726, 23.3, 0.37, 0.7], "200 to 300": [12.3, 0.603, 21.7, 0.45, 1.7], "300 to 400": [13.1, 0.514, 17.6, 0.48, 4.0], "400 to 500": [11.5, 0.424, 11.1, 0.45, 6.8], "500 to 600": [7.8, 0.361, 5.4, 0.4, 6.0], "600 to 700": [7.0, 0.314, 3.4, 0.35, 6.0], "700 to 800": [8.2, 0.235, 2.4, 0.3, 10.3], "800 to 900": [7.9, 0.209, 1.6, 0.23, 23.4], "900 to 1000": [7.3, 0.232, 1.2, 0.19, 19.5], "1000 to 1100": [6.4, 0.28, 1.0, 0.19, 12.7], "1100 to 1200": [3.8, 0.241, 0.4, 0.11, 5.5], "1200 to 1300": [1.4, 0.108, 0.0, 0.04, 2.5], "1300 to 1400": [0.3, 0.018, 0.0, 0.02, 0.6], "1400 to 1500": [0.1, 0.019, 0.0, 0.02, 0.2]}}, "dielectric_response": {"method": "Perturbation theory in r²SCAN+rVV10 by our DFT code, on a shifted 2×2×2 mesh, with the ions' part from the harmonic modes at Γ. One soft mode can dominate that part in a cell, so these are medians over every cell.", "known_error": "These weren't themselves checked against measurements. In 356 oxide cells both constants were a median 2% above those of a method in VASP, whose static constant erred by about 25% against measured oxides. That one was 1.6 to 1.8 times too high for five of nine films with much La or Zr, and only 0.4 to 0.6 of the four highest measured constants, those of Nb₂O₅, SrTa₂O₆, LaLuO₃ and a bismuth borate.", "electronic_dielectric_constant": 3.32, "static_dielectric_constant": 7.33, "mean_born_charges_e": {"N": -2.28, "O": -1.92, "Si": 3.26, "Zr": 4.39}}, "run_times": ["r²SCAN+rVV10 relaxation, perturbation theory with a field and Allen–Feldman sums in our DFT code, 6 runs (96 to 104 atoms): 326 to 484 s each on 16 vCPUs (AMD EPYC)."]}